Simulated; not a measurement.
{"formula": "KIn(C2O4)2·4H2O", "space_group": "I4_1/a", "property": "band gap", "method": {"name": "HSE06, without phonons or spin–orbit coupling, but for the values that name the coupling", "program": "dft"}, "notes": ["Coordinates of k are in the reciprocal axes of the conventional cell."], "structure": {"origin_choice": 2, "cell": {"a": 11.044, "c": 8.723}, "sites": [["K", "4a", 0, 0.25, 0.125], ["In", "4b", 0, 0.25, 0.625], ["H", "16f", 0.0906, 0.011, 0.8646], ["H", "16f", 0.17, 0.5006, 0.988], ["C", "16f", 0.0028, 0.4768, 0.4174], ["O", "16f", 0.0008, 0.0554, 0.6878], ["O", "16f", 0.0095, 0.3654, 0.3997], ["O", "16f", 0.148, 0.4587, 0.0832]], "relaxed_in": "r²SCAN+rVV10", "starting_structure": "a measured one from the Crystallography Open Database"}, "values": {"band_gap_eV": 5.48, "gap_type": "indirect, but nearly direct", "valence_top_at": "zone-boundary point k = (0.5, 0, 0.5)", "conduction_bottom_at": "zone-boundary point k = (1, 0, 0)", "least_direct_gap_eV": 5.5, "least_direct_gap_at": "zone-boundary point k = (0.5, 0, 0.5)", "band_gap_with_spin_orbit_eV": 5.48}, "ground_state": {"method": "r²SCAN+rVV10", "program": "dft", "energy_above_hull_meV_per_atom": 38, "band_gap_eV": 4.11, "magnetic_order": "none"}, "notes_on_the_results": {"notes": ["Spin–orbit coupling doesn't change the gap in r²SCAN on this structure, and so is taken not to change HSE06's."], "on_the_method": {"known_error": "In our tests on crystals other than halides to which it gave 4 to 6 eV, HSE06 missed 14 measured band gaps by 0.4 eV on average, nearly always too narrow, and 28 edges of absorption by as much, either way."}}, "run_times": {"this_property": ["HSE06 single point with band energies (52 atoms, 3×3×3 k-mesh, bands at 4 k-points): 65 s on 16 vCPUs (AMD EPYC).", "r²SCAN single point (52 atoms, 3×3×3 k-mesh): 15 s on 4 vCPUs (AMD EPYC).", "r²SCAN single point (52 atoms, 96 k-points): 12 s on 16 vCPUs (AMD EPYC).", "r²SCAN single point with band energies, 2 runs (52 atoms, 3×3×3 k-mesh): 14 s (bands at 42 k-points) and 71 s (bands at 27 k-points) on 16 vCPUs (AMD EPYC).", "r²SCAN+SOC single point with band energies (52 atoms, 3×3×3 k-mesh, with a search for the band edges over many further k-points): 76 s on 16 vCPUs (AMD EPYC).", "Together these used 64 vCPU-minutes.", "Of these, the runs added for a study of the band edges with spin–orbit coupling (methods run: r²SCAN, r²SCAN+SOC) used 47 vCPU-minutes.", "A calculation may also rest on runs that weren't added for it."]}}